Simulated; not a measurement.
{"formula": "Mo2BC", "space_group": "Cmcm", "property": "sound speeds, the Debye temperature, and rough estimates of the thermal conductivity", "method": {"name": "Christoffel's equation for sound, starting from the crystal as relaxed in MS2", "program": "VASP 6.6.1", "run_in": "MS2", "by_quantity": ["Debye temperature, longitudinal speed of sound, transverse speed of sound: MS2, from the elastic constants"], "in_general": "The elastic constants, from strained cells in the ground state's own method, give the speeds and the Debye temperature. Cahill's model gives the conductivity of a glass, and Slack's formula a rough one for the crystal, with no scattering calculated and the anharmonicity guessed from Poisson's ratio. In our test on 51 measured crystals, with r²SCAN's elastic constants, Slack's was typically off by a factor of 2.6, either way. The ground state's own program gives the stresses. Our own scripts fit the elastic constants to them, and apply the published formulas."}, "structure": {"cell": {"a": 3.088, "b": 17.406, "c": 3.051}, "sites": [["Mo", "4c", 0, 0.0724, 0.25], ["Mo", "4c", 0, 0.3157, 0.25], ["B", "4c", 0, 0.4724, 0.25], ["C", "4c", 0, 0.1919, 0.25]], "relaxed_in": "MS2", "starting_structure": "a calculated one from the Materials Project"}, "values": {"longitudinal_sound_speed_of_a_polycrystal_in_km/s": 8.29, "shear_sound_speed_of_a_polycrystal_in_km/s": 4.73, "Debye_mean_of_the_sound_speeds_in_km/s": 5.24, "highest_sound_speed_in_any_direction_in_km/s": 8.83, "lowest_sound_speed_in_any_direction_in_km/s": 4.43, "acoustic_impedance_of_a_polycrystal_in_MRayl": 72.1, "Debye_temperature_from_the_elastic_constants_in_K": 718, "least_lattice_thermal_conductivity_at_300_K_by_Cahill's_model_in_W/(m_K)": 1.52, "lattice_thermal_conductivity_at_300_K_by_Slack's_formula_in_W/(m_K)": null}, "notes_on_the_results": {"notes": ["Sound, from the elastic constants by VASP's MS2: in a polycrystal 8.29 km/s lengthwise and 4.73 in shear, from a bulk modulus of 338 GPa, a shear modulus of 195 GPa and a density of 8.70 g/cm³. Its acoustic impedance is 72.1 MRayl.", "The three waves' speeds in km/s are 8.00, 5.63 and 4.61 along a; 8.05, 4.61 and 4.53 along b; 8.26, 5.63 and 4.53 along c. Over all directions they range from 4.43 to 8.83.", "Debye temperature: 718 K, from a mean speed of 5.24 km/s, which is over the single crystal's directions and weights the slowest waves most.", "Cahill's model gives 1.52 W/(m K) at 300 K for the conductivity that its lattice would have as a glass, which is roughly the least that it could have.", "In MS2 it is a metal, whose electrons carry and scatter heat, so Slack's estimate is left out."]}, "run_times": {"this_calculation": ["The learned potential PET-OMat, finite-difference Hessian to precondition DFT's relaxation, 6 runs (8 atoms): 9 to 10 s each on 4 vCPUs (AMD EPYC), summing to 59 s.", "VASP, MS2 relaxation in a fixed cell for the elastic constants, 6 runs (8 atoms, 22×22×22 k-mesh): from 1.8 h (4 steps) to 2.5 h (5 steps) on 32 vCPUs, summing to 13 h.", "Together these used 430 vCPU-hours."]}}